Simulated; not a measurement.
{"formula": "Rb2NaCeAt6", "space_group": "Fm-3m", "property": "electric field gradients and quadrupole couplings", "method": {"name": "r²SCAN+rVV10", "program": "dft", "known_error": "In our tests on 74 crystals, none a known magnet or with a U, 83 quadrupole couplings lay typically 10% from the measured ones, but small ones can be far off, and in four salts with nearly degenerate d orbitals Fe's Mössbauer splittings were mostly 1.6 to 3 times too large."}, "notes": ["The gradients are for atoms at rest. Vzz is the tensor's principal value of largest size.", "Spin–orbit coupling is left out, which can move the gradients at and beside Ce and At. In our tests it moved some heavy elements' by next to nothing, and Bi's in Bi₂Se₃ by over half.", "We haven't compared a gradient at At with measurement, so the known error doesn't cover it.", "The gradients are those of the magnetic state, whose order, uneven filling of the orbitals or slight distortion can give a site a gradient or an asymmetry that the structure's symmetry forbids. Where it makes a site's atoms differ, the largest is given.", "The remaining notes are on the crystal's structure and ground state.", "Nearly all the compounds of At from which the hull is built are copies of like elements' compounds, so a missing competing phase is likelier than usual.", "r²SCAN leaves the 4f electron of trivalent Ce at the Fermi level, which can make an insulator a metal. A partly filled 4f shell has several states in r²SCAN, and a calculation can end in one that is up to 0.1 eV per atom above the lowest. Spin–orbit coupling, left out unless a result names it, is strong in At. In our r²SCAN tests it raised four astatides' formation energies by 0.2 eV per At atom, lowered KAtF₄'s by as much, and narrowed the astatides' gaps by up to 0.9 eV.", "r²SCAN+rVV10 can choose the wrong magnetic order, or give one to a crystal that really has none."], "caution": "The crystal's structure or ground state is in some doubt; see the notes after the results.", "structure": {"cell": {"a": 12.589}, "sites": [["Rb", "8c", 0.25, 0.25, 0.25], ["Na", "4a", 0, 0, 0], ["Ce", "4b", 0.5, 0.5, 0.5], ["At", "24e", 0.2477, 0, 0]], "relaxed_in": "r²SCAN+rVV10", "starting_structure": "a guess, made by putting other elements into another crystal's structure, with its cell estimated from like compounds, by learned potentials and a fit to DFT's volumes"}, "values": {"sites": {"Rb": {"Vzz_1e21_V_per_m2": 0.0}, "Na": {"Vzz_1e21_V_per_m2": 0.0}, "Ce": {"Vzz_1e21_V_per_m2": 0.0}, "At": {"Vzz_1e21_V_per_m2": 16.7, "asymmetry": 0.0, "Vzz_axis": "along ⟨100⟩ (along its bonds to Ce and Na)"}}}, "ground_state": {"method": "r²SCAN+rVV10", "program": "dft", "energy_above_hull_meV_per_atom": 87, "magnetic_order": "ferromagnetic", "kind_of_order_is_decided_in_this_method": false}, "notes_on_the_results": {"notes": ["Among the atoms of At, Vzz lies along 3 different directions.", "The remaining notes are on the crystal's structure and ground state.", "The magnetic order is undecided, since the lowest states are too close to rank with confidence. The spins lie 8.9 Å or more apart and hardly couple, so they would be paramagnetic at all but the lowest temperatures.", "Beside the open 4f shell of trivalent Ce, the gap in r²SCAN+rVV10 usually opens at the 4f levels, and one of this size was typically a third of HSE06's in our tests."]}, "run_times": {"this_property": ["r²SCAN+rVV10 single point with electric field gradients, 2 runs (10 atoms, 108 k-points, spin-polarised): 1.9 to 2.0 min each on 4 vCPUs (AMD EPYC).", "r²SCAN+rVV10 single point (10 atoms, 108 k-points, spin-polarised): 2.1 min on 4 vCPUs (AMD EPYC).", "Together these used 24 vCPU-minutes."]}}